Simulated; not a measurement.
{"formula": "CuNiS4", "space_group": "C2/c", "property": "band gap", "method": {"name": "HSE06, without phonons or spin–orbit coupling", "program": "dft", "known_error": "We have no test on such magnets, and in our tests on 44 magnetic insulators of 3d metals HSE06 missed the measured gap by 0.7 eV on average."}, "notes": ["The least direct gap is taken within one spin.", "HSE06's band edges were sought on its k-mesh, at points where the ground state's bands lie at or near their edges, and where its own levels pointed to a narrower gap. So a place that symmetry doesn't fix is usually taken from those bands, and is only rough.", "Coordinates of k are in the reciprocal axes of the conventional cell."], "caution": "The crystal's structure or ground state is in some doubt; see the notes after the results.", "values": {"band_gap_eV": 0.35, "gap_type": "indirect", "valence_top_at": "zone-boundary point k = (1, 0, 0)", "conduction_bottom_at": "near k = (0, 0.44, 0)", "least_direct_gap_eV": 0.52, "least_direct_gap_at": "zone-boundary point k = (1, 0, 0)", "sizes_of_the_largest_moments_within_atomic_spheres_μB": {"Cu": 0.35, "Ni": 0.12}}, "structure": {"cell": {"a": 12.149, "b": 7.216, "c": 5.404, "beta": 115.4}, "sites": [["Cu", "4e", 0, 0.267, 0.25], ["Ni", "4c", 0.25, 0.25, 0], ["S", "8f", 0.0684, 0.1799, 0.9465], ["S", "8f", 0.1956, 0.328, 0.5679]], "relaxed_in": "r²SCAN+rVV10", "starting_structure": "a calculated one from the Alexandria database"}, "ground_state": {"method": "r²SCAN+rVV10", "program": "dft", "energy_above_hull_meV_per_atom": 151, "band_gap_eV": 0.0, "magnetic_order": "ferromagnetic", "kind_of_order_is_decided_in_this_method": false}, "notes_on_the_results": {"notes": ["Both edges belong to the minority spin.", "The remaining notes are on the crystal's structure and ground state.", "The crystal's relaxation moved far from the starting structure.", "The magnetic order is undecided, since the lowest states are too close to rank with confidence. DFT often gives a metal weak moments that the real one lacks, so this one's may not be real."]}, "run_times": {"this_property": ["HSE06 single point with band energies, 3 runs (12 atoms, 75 k-points, spin-polarised): from 72 s (bands at 5 k-points) to 77 s (bands at 16 k-points) on 16 vCPUs (AMD EPYC), summing to 3.7 min.", "PBEsol+U single point, 2 runs (12 atoms, 12 k-points, spin-polarised): 6 to 7 s each on 4 vCPUs (AMD EPYC).", "PBEsol+U search for the lowest filling of the orbitals (12 atoms, 12 k-points, spin-polarised, light settings): 13 s on 4 vCPUs (AMD EPYC).", "Together these used 61 vCPU-minutes."]}}